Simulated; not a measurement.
{"step": "RhCl(CO)2* → RhCl(CO)* + CO*", "face": "Rh(111)", "about": "Part of a network of reactions for the thermal atomic layer deposition of Rh on itself. The slab was cut from the crystal at rev-vdW-DF2's lattice (a = 3.811 Å), and is 6.6 Å thick, with its lowest 50% of atoms held. In rev-vdW-DF2's tests of this slab with Cl, CO and an adatom, a finer k-mesh than the energies' moved an energy of adsorption by up to 0.01 eV (0.6%), a wider cell (where the site was the same) by 0.04 eV (2.1%), and more held layers by 0.06 eV (3.0%), where the percentages are of those energies' mean size. The clean slab has no moment in rev-vdW-DF2, but r²SCAN+rVV10 has a magnetic state that is 3 meV an atom lower, which isn't used.", "method": "Plane-wave PAW DFT in our DFT code. rev-vdW-DF2 made the structures and vibrations, from starts that learned potentials proposed, and r²SCAN+rVV10, optB88-vdW and RPBE are single points on those structures. optB88-vdW is close kin to rev-vdW-DF2, so their agreement shows little, and RPBE has no dispersion, so it binds large fragments too weakly. A star marks what is adsorbed. Each fragment is alone in its cell on a clean face, where a film that grows is crowded and rough. Energies are electronic, with no zero-point energy unless they say so. The slab is Rh64, with its lowest 32 atoms held, in a cell of 1.01 nm² by 22.5 Å, with a dipole correction. Its k-mesh is 2×2 shifted for structures and 3×3 shifted for energies, which are extrapolated from a Gaussian smearing of 0.2 eV. Each energy had a search for lower electronic states. rev-vdW-DF2's also tested for a magnet, and the other methods have spin only where it found one. Wavenumbers are with the slab held still, so by the reduced mass the stretch of a bond to one of its atoms is too low, by up to about half where that atom is much the lighter. Reactants and products are each at their lowest found, and apart, from runs that aren't among those timed here. For a metal complex that any cycle doses, a whole silane, H2, O2, O3 and N2O, that is only among the forms in which it lands from the gas. Free molecules and solids were relaxed in rev-vdW-DF2 too, in cells and meshes of their own, and each method has one cutoff for them and the slab. Atoms count as bonded within 1.22 times the sum of their covalent radii plus 0.1 Å, and hollows of different stacking aren't told apart.", "search": "The learned potential PET-MAD began 18 scans and 40 guesses with the bonds half made, and refined the lowest, which it also tried at 24 other places. Another learned potential climbed from 32 copies of the lowest tops. DFT tried 4 of the lowest paths, and a lower one may exist. Moves between sites and conformers are taken to be faster than the step. One calculator jumped between all these structures, which is the likely cause of any warning on its trajectory's energy.", "known_errors": ["Against 15 barriers of small molecules on Ru, Rh, Ir and NiAl, derived from measurements (three are those of functionals that match molecular beams, one of them RPBE), the mean absolute error was 0.41 eV (46% of the mean size) in rev-vdW-DF2, 0.50 (55%) in r²SCAN+rVV10, 0.35 (39%) in optB88-vdW and 0.16 (18%) in RPBE. On average rev-vdW-DF2 put the 7 from the gas 0.56 eV (77%) too low, the 5 splittings on the surface 0.29 eV (31%) too low and the 3 recombinations 0.28 eV (22%) too high. In rev-vdW-DF2, 29 differences between them of over 0.2 eV (0.87 on average) were 58% off, and 86% had the right sign. So rev-vdW-DF2 missed our pass mark (0.2 eV and 25%, with differences under 50% off and 85% right in sign). RPBE met it. Trends between faces are barely tested. No measured case had a halogen, a precursor or a large ligand, or was on Mo or a silicide.", "In all 26 whole reactions that were checked against tabulated enthalpies (of metal halides, carbonyls and RuO₄), all four methods put the way from the gaseous precursor to the film too far uphill, by a mean 1.6 to 1.9 eV a molecule (47% to 57% of the mean size). Their spread doesn't show this error, and how it's shared among the steps is unknown.", "A random 162 steps were searched again on PET-MAD alone, about three times as hard and from another seed. In rev-vdW-DF2 its top was over 0.1 eV lower (about 14% of a typical barrier) in 24, and that much higher in 11. Only 10 of the lower ones were converged saddles that lead to the products, and those were at most 0.5 eV lower.", "As a test of the program alone, VASP made r²SCAN+rVV10 single points on the same structures for 1099 steps of smaller fragments without spin. Its barriers differed from our DFT code's by a mean 0.004 eV (0.6% of their mean size), and by at most 0.03."], "outcome": "The top is a saddle that was converged on DFT's forces, with a negative curvature along its mode. DFT relaxations from its two sides gave the structures before and after it. Those could stop at 0.05 eV/Å, so either may be a shelf and no true minimum.", "top_above_the_reactants_eV": {"rev-vdW-DF2": 0.29, "r²SCAN+rVV10": 0.31, "optB88-vdW": 0.27, "RPBE": 0.26, "range": "0.05 eV, 18% of their mean size (0.04 eV without RPBE)"}, "top_above_the_free_molecule_eV": {"rev-vdW-DF2": -3.29, "r²SCAN+rVV10": -3.82, "optB88-vdW": -3.26, "RPBE": -1.66, "range": "2.16 eV, 72% of their mean size (0.56 eV without RPBE)", "signs": "agree"}, "reaction_energy_eV": {"rev-vdW-DF2": -0.39, "r²SCAN+rVV10": -0.37, "optB88-vdW": -0.37, "RPBE": -0.46, "range": "0.09 eV, 23% of their mean size (0.02 eV without RPBE)", "signs": "agree"}, "rates": {"about": "By transition-state theory, at kT/h over the highest in free energy of the top and the two sides, with no tunnelling, diffusion or count of equivalent paths. Where two fragments meet, a constant is per site, and is to be multiplied by both coverages. The adsorbate's atoms vibrate harmonically on a rigid slab, with imaginary modes and those under 50 cm⁻¹ raised to that, which understates the entropy of what is loosely bound.", "°C": [200, 300, 400], "forward": {"rev-vdW-DF2_zero_point_change_to_the_top_eV": -0.02, "rev-vdW-DF2_prefactor_over_the_top_at_300_°C_per_s": "8.8e+12", "log10_rate_constant_per_s": {"rev-vdW-DF2": [10.1, 10.6, 11.0], "r²SCAN+rVV10": [9.8, 10.4, 10.8], "optB88-vdW": [10.2, 10.7, 11.1], "RPBE": [10.4, 10.9, 11.2], "range": [0.6, 0.5, 0.4], "range_without_RPBE": [0.4, 0.3, 0.3]}}, "backward": {"rev-vdW-DF2_zero_point_change_to_the_top_eV": -0.01, "rev-vdW-DF2_prefactor_over_the_top_at_300_°C_per_s": "1.3e+13", "log10_rate_constant_per_s": {"rev-vdW-DF2": [5.9, 7.2, 8.1], "r²SCAN+rVV10": [5.9, 7.2, 8.1], "optB88-vdW": [6.2, 7.5, 8.3], "RPBE": [5.5, 6.9, 7.8], "range": [0.7, 0.6, 0.5], "range_without_RPBE": [0.3, 0.3, 0.2]}}, "from_the_gas": {"about": "Of an ideal gas that is trapped at every collision, and then either leaves or takes this step, on 15 sites a nm².", "collisions_per_site_and_s_at_10_Pa": [5800.0, 5300.0, 4900.0], "log10_chance_per_collision": {"rev-vdW-DF2": [0.0, 0.0, 0.0], "r²SCAN+rVV10": [0.0, 0.0, 0.0], "optB88-vdW": [0.0, 0.0, 0.0], "RPBE": [0.0, 0.0, 0.0], "range": [0.0, 0.0, 0.0], "range_without_RPBE": [0.0, 0.0, 0.0]}}}, "in_rev-vdW-DF2": {"apart": {"RhCl(CO)2*": "Rh to 3 Rh; C to 1 Rh (×2); Cl to 2 Rh", "RhCl(CO)*": "Rh to 3 Rh; C to 1 Rh; Cl to 1 Rh", "CO*": "C to 3 Rh"}, "along_the_path": {"before": {"eV_against_the_top_on_the_structures_mesh": -0.27, "parting_Rh1–C2_Å": 2.01, "bonded": "Rh to 3 Rh; C to 1 Rh (×2); Cl to 2 Rh"}, "top": {"eV_against_the_top_on_the_structures_mesh": 0.0, "parting_Rh1–C2_Å": 2.51, "bonded": "Rh to 3 Rh; C to 1 Rh (×2); Cl to 1 Rh"}, "after": {"eV_against_the_top_on_the_structures_mesh": -0.52, "parting_Rh1–C2_Å": 3.3, "bonded": "Rh to 3 Rh; C to 3 Rh; C to 1 Rh; Cl to 1 Rh"}}, "at_the_top": {"bonds_to_the_slab_Å": {"Rh1–Rh(s)": [2.48, 2.62, 2.7], "C2–Rh(s)": [1.88], "C4–Rh(s)": [2.0], "Cl6–Rh(s)": [2.42]}, "own_bonds_Å": {"Rh1–C2": 2.51, "C2–O3": 1.17, "Rh1–C4": 1.97, "C4–O5": 1.18, "Rh1–Cl6": 2.4}, "bader_charge_e": -0.56, "bader_charges_e": {"Rh1": 0.34, "C2": 0.87, "O3": -1.08, "C4": 0.81, "O5": -1.07, "Cl6": -0.42}, "work_function_eV": {"clean": 5.43, "with_it": 5.68}, "d_band_centre_of_the_bonded_atoms_when_clean_eV": -1.77, "largest_move_of_a_slab_atom_Å": 0.19, "wavenumbers_cm-1": "258i 37 50 69 82 107 164 177 190 206 250 345 386 408 419 440 1809 1886", "structure_Å": "Rh1 0.00 0.00 2.09; C2 2.46 0.37 1.80; O3 2.94 0.37 2.87; C4 0.16 -1.96 2.20; O5 0.22 -2.74 3.08; Cl6 -0.19 2.37 2.45; Rh(s) 1.65 0.47 0.11; Rh(s) 0.20 -1.91 0.19; Rh(s) -1.19 0.45 -0.04; Rh(s) 0.21 2.80 0.10"}}, "run_times": ["a search for a fragment's poses with the learned potential PET-MAD (70 atoms): 605 s on 16 vCPUs (AMD EPYC).", "a search for a step's saddles with the learned potential PET-MAD (70 atoms): 516 s on 16 vCPUs (AMD EPYC).", "rev-vdW-DF2 search for a saddle and its ends in our DFT code, with the learned potential PET-MAD choosing the steps, 2 runs (70 atoms): 306 to 501 s each on 16 vCPUs (AMD EPYC).", "rev-vdW-DF2 relaxation of a slab in our DFT code (64 atoms): 27 s on 16 vCPUs (AMD EPYC).", "rev-vdW-DF2 single point on a slab in our DFT code, with a search for lower electronic states, 3 runs (64 to 70 atoms): 21 to 290 s each on 16 vCPUs (AMD EPYC).", "r²SCAN+rVV10 single point on a slab in our DFT code, with a search for lower electronic states, 2 runs (64 to 70 atoms): 103 to 131 s each on 16 vCPUs (AMD EPYC).", "optB88-vdW single point on a slab in our DFT code, with a search for lower electronic states, 2 runs (64 to 70 atoms): 43 to 54 s each on 16 vCPUs (AMD EPYC).", "RPBE single point on a slab in our DFT code, with a search for lower electronic states, 2 runs (64 to 70 atoms): 26 to 31 s each on 16 vCPUs (AMD EPYC).", "searches for saddles and their ends with a learned potential, and not DFT (70 atoms): 28 s on one shared H100.", "rev-vdW-DF2 force constants of an adsorbate by finite differences in our DFT code (70 atoms): 677 s on 16 vCPUs (AMD EPYC)."]}